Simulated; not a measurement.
{"formula": "Na2TlNiO4", "space_group": "P2/m", "property": "magnetocrystalline anisotropy and orbital moments", "method": {"name": "r²SCAN with spin–orbit coupling, by second variation with a local stand-in for r²SCAN's exchange–correlation kernel in the spins' response", "program": "dft", "known_error": "On 20 ferromagnetic metals in our tests, given their measured structures and orders, it had the measured easy direction for 15 and the anisotropy constant within a factor of two for 10, but another order can reverse its sign."}, "notes": ["These values belong to the calculated collinear order, which may well not be the real one, and another order would have others.", "The finest k-mesh has 1,536 points, with 110 empty bands and a smearing of 0.1 eV.", "An element's sites are numbered as they come in the structure.", "The remaining notes are on the crystal's structure and ground state.", "r²SCAN+U can choose the wrong magnetic order, or give one to a crystal that really has none."], "caution": "The crystal's structure or ground state is in some doubt; see the notes after the results.", "structure": {"cell": {"a": 5.457, "b": 3.222, "c": 5.615, "beta": 108.14}, "sites": [["Na", "1a", 0, 0, 0], ["Na", "1e", 0.5, 0.5, 0], ["Tl", "1f", 0, 0.5, 0.5], ["Ni", "1g", 0.5, 0, 0.5], ["O", "2m", 0.2848, 0, 0.71], ["O", "2n", 0.2805, 0.5, 0.2912]], "relaxed_in": "r²SCAN+U (U = 2.4 eV on Ni)", "starting_structure": "a calculated one from the Alexandria database"}, "values": {"anisotropy_constant_MJ_per_m3": null}, "ground_state": {"method": "r²SCAN+U", "program": "dft", "energy_above_hull_meV_per_atom": 92, "magnetic_order": "antiferromagnetic", "kind_of_order_is_decided_in_this_method": false}, "notes_on_the_results": {"notes": ["None of the figures below is given as a value, since it is an oxide or a halide that comes out as a metal, which is often false and then spoils the anisotropy.", "Spin–orbit coupling is added to the collinear state by second variation. In r²SCAN the spin moments within atomic spheres are Ni ±0.92, O1 ±0.05 μB. This calculation leaves out the U, so its moments and gap differ from the ground state's.", "The easiest direction comes out as b. Spins along [1 0 0.93] cost 0.041 meV per magnetic atom more, and along [−0.94 0 1], the hardest, 0.117. The barrier between the first two is K = 0.070 MJ/m³.", "Orbital moments within atomic spheres, in second variation, with the spins along b and then along [1 0 0.93], and positive where parallel to the atom's spin: Ni 0.031 and 0.030; O1 −0.002 and −0.002 μB.", "In the calculated order, spins are opposed in all of the Ni–Ni pairs at 3.22 Å. The real crystal's pattern can be another.", "The remaining notes are on the crystal's structure and ground state.", "The magnetic order is undecided, since the lowest states are too close to rank with confidence.", "The crystal comes out as a metal with its U, which suits insulators: a U favours moments, and an order of charges or orbitals that would open a gap can be missed."]}, "run_times": {"this_property": ["r²SCAN single point with force-theorem magnetic anisotropy, 2 runs (16 atoms, 192 k-points, spin-polarised): 76 s and 4.1 min (1,536-point k-mesh for the non-self-consistent bands) on 16 vCPUs (Intel Xeon).", "pymatgen, Ewald sums of magnetic dipoles: 1 s on 4 vCPUs (AMD EPYC).", "Together these used 86 vCPU-minutes."]}}